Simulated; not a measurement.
{"formula": "MgMnPdAu", "space_group": "F-43m", "property": "plasma frequency and Fermi velocity", "method": {"name": "r²SCAN", "program": "The DFT code and BoltzTraP2 26.3.1", "known_error": "In our tests on 28 metals, its plasma frequencies missed the measured ones by 13% in the median and were mostly too high, most of all in the magnets Fe and FeSn, at 1.7 and 2.6 times the measured."}, "notes": ["BoltzTraP2 interpolated the bands from 520 irreducible k-points. The sums over the Fermi surface are at 300 K, without spin–orbit coupling. The plasma frequency is Drude's, unscreened. All electrons are taken to have one mean free path λ, which isn't calculated. Correlations that make electrons heavier are left out.", "These are the figures of the magnetic order that is given, and can change much with that order.", "The remaining notes are on the crystal's structure and ground state.", "r²SCAN can give a metal moments that are too large, or that the real one lacks, and can choose the wrong order."], "caution": "The crystal's structure or ground state is in some doubt; see the notes after the results.", "structure": {"cell": {"a": 6.365}, "sites": [["Mg", "4a", 0, 0, 0], ["Mn", "4b", 0.5, 0.5, 0.5], ["Pd", "4c", 0.25, 0.25, 0.25], ["Au", "4d", 0.75, 0.75, 0.75]], "relaxed_in": "r²SCAN", "starting_structure": "a calculated one from the Alexandria database"}, "values": {"plasma_frequency_eV": 5.5, "rms_fermi_velocity_1e5_m_per_s": 7.94, "resistivity_times_mean_free_path_1e-16_ohm_m2": 13.8}, "ground_state": {"method": "r²SCAN", "program": "dft", "energy_above_hull_meV_per_atom": 49, "magnetic_order": "antiferromagnetic"}, "notes_on_the_results": {"notes": ["On their own k-mesh, these sums have 0.30 states per eV and atom at the Fermi level.", "The remaining notes are on the crystal's structure and ground state.", "A non-collinear magnetic order, of which none was calculated, is likely to be lower.", "In its magnetic order, a distortion strains the crystal by up to 1.4%, which is averaged out in the structure that is given."]}, "run_times": {"this_property": ["r²SCAN single point with band energies, 8 runs (16 atoms, 864 k-points, spin-polarised): from 50 s (bands at 38 k-points) to 3.0 min (bands at 320 k-points) on 16 vCPUs, summing to 16 min.", "BoltzTraP2, band interpolation and Boltzmann transport, 4 runs (16 atoms): from 12 s (12 bands, 38 irreducible k-points) to 17 s (14 bands, 520 irreducible k-points) on 4 vCPUs (AMD EPYC), summing to 55 s.", "Together these used 4.4 vCPU-hours."]}}